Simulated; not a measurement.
{"property": "binding energies and charge levels of a defect pair", "host": "litharge-type SnO", "formula": "SnO", "space_group": "P4/nmm", "defect": "F on a site of O next to F on a site of O", "symbol": "F_O–F_O", "method": "The defects' values and the gaps are calculated by DFT, and not measured. The main ones are the hybrid HSE06's, with r²SCAN's beside them where those were obtained. The program is the DFT code, a plane-wave PAW code, at 420 eV, with one mean-value k-point in each supercell. In every functional the cell is held at r²SCAN's lattice, and the host's sites and the distances between them are r²SCAN's. At each charge r²SCAN relaxed many starts in the small cell (sites, bonds made or broken, spins and random moves), and the best of those in the main cell. HSE06 then relaxed the best few at the charges that might be stable, with further starts where a carrier might settle on one atom. Charged cells have Kumagai and Oba's correction (Phys. Rev. B 89, 195205), by our own code, with the static permittivity. Band edges are the perfect crystal's in the same functional, a hybrid's from a coarse mesh plus r²SCAN's change to a fine one, and they aren't shifted to the measured gap. As a check of the size, r²SCAN's lowest structures were relaxed again in the large cell. There is no spin–orbit coupling, dispersion term or vibrational energy. Each run's spin is collinear and fixed. Open shells with no net spin were tried only on dangling bonds in a covalent crystal, or where some moments had turned over by themselves. Holes on separate anions were mostly tried only with parallel spins, so their net spin is undecided.", "known_error": "Against 60 measured levels of pairs, most of them in Si and none a deep one in an oxide, this method's HSE06 missed by 0.09 eV on average and by at most 0.42, so close levels or spins may be in the wrong order, and 14 of the 60 came out metastable or at or beyond a band's edge. Against 18 measured binding energies HSE06 missed by 0.21 eV on average and by at most 0.74, nearly always binding too strongly. Other functionals' values weren't checked against measurements. Levels in wide-gap oxides and nitrides are probably less sure, since they move with the share of exact exchange. The large cell moved about 95% of r²SCAN's levels and bindings by 0.09 eV or less, though it tends to move a layered host's further. Searching 61 defects again, with three times the random moves, found a lower state in HSE06 for 5 of them, by 0.2 to 0.5 eV, and at 7 of 183 stable charges.", "definitions": "The two parts are nearest neighbours of their kinds of site, and an interstitial lies beside its partner or on an atom beside it. A binding energy is the separate parts' energy less the pair's, so it's positive where they attract. At a fixed charge the parts share it in the cheapest way that their counted states allow, which may leave a hole (h⁺) or an electron (e⁻) to the crystal. At a given Fermi level each has its own stable charge, and electrons come and go at that level. A neutral defect is the lowest of its neutral state and its charged ones with their carriers given to the crystal, at the band's edge or self-trapped. Each charge has the lowest sites, shape and spin that were found for it, so a level may join states on unlike sites. Levels are thermodynamic. Stable charges, structures and unlabelled values are HSE06's. A level at or just beyond an edge is of a localised state, and may lie inside the real gap, above all where HSE06's is too narrow. Another functional's values are for the same charges, from its own valence band, and may lie outside its own gap. They're left out where no such state was obtained in it, or its lowest isn't counted. A state isn't counted if a carrier has over 30% of its weight spread on the far half of the atoms, so shallow, hydrogen-like levels are missing, and such a donor or acceptor shows as charged across the gap. Nor is one in which the host breaks down at an extreme charge, by joining its anions with more holes than the parts bring or by further atoms leaving their sites, though most that have a milder charge's shape do count, as do most pairs with v_O at +2. Such states weren't searched in full. A state's energy is its cell's less the perfect cell's, with its electrons exchanged at the valence band's top and no reservoir for its atoms. Its nearest atoms are in Å from its middle. An atom's moment is the spin in its share of the cell, which can be a neighbour's dangling bond's. A small v is a vacancy.", "notes_with_values_in_HSE06_unless_they_name_another_method": [], "band_gap_eV": {"HSE06": 0.61, "r2SCAN": 0.37}, "binding_energies": {"at_fixed_charge": [{"reaction": "F_O(+1) + F_O(+1) → F_O–F_O(+2)", "binding_eV": {"HSE06": -0.14, "r2SCAN": -0.16, "r2SCAN_in_the_large_cell": -0.15}}], "by_fermi_level_in_HSE06": [{"fermi_level": "the valence band's top", "reaction": "F_O(+1) + F_O(+1) → F_O–F_O(+2)", "binding_eV": {"HSE06": -0.14}}, {"fermi_level": "mid-gap", "reaction": "F_O(+1) + F_O(+1) → F_O–F_O(+2)", "binding_eV": {"HSE06": -0.14}}, {"fermi_level": "the conduction band's bottom", "reaction": "F_O(+1) + F_O(+1) → F_O–F_O(+2)", "binding_eV": {"HSE06": -0.14}}], "between_neutral_defects_in_HSE06": {"binding_eV": {"HSE06": -0.14}, "with_their_carriers_in_the_crystal": ["F_O–F_O(+2)", "F_O(+1)"]}, "further_apart_in_r2SCAN": {"charge": 2, "about": "Some pairings beyond nearest neighbours, on the nearest pair's kinds of site, each relaxed once at its spin, with no search. A negative energy means that it's bound more strongly.", "pairings": [{"sites_apart_Å": 3.81, "energy_above_the_nearest_pair_eV": {"r2SCAN": 0.18}}, {"sites_apart_Å": 4.94, "energy_above_the_nearest_pair_eV": {"r2SCAN": -0.01}}]}}, "stable_charges_in_HSE06": [2], "charge_transition_levels": [], "parts_alone": {"F_O": {"stable_charges_in_HSE06": [1], "charge_transition_levels": []}}, "states": [{"method": "HSE06", "charge": 2, "stable_for_fermi_levels_eV": [0.0, 0.61], "net_spin_μB": 0, "structure": "One F lies on a 4-fold site of O, with 4 Sn at 2.38 to 2.43 Å, 1 F at 2.51 Å and 3 O at 2.67 Å. One F lies on a 4-fold site of O, with 4 Sn at 2.39 to 2.43 Å, 1 F at 2.51 Å and 3 O at 2.67 Å. Those two atoms are 2.51 Å apart.", "energy_eV": {"HSE06": -482.341}, "of_which_Kumagai_Oba_correction_eV": 0.323, "nearest_atoms": ["F -0.88 0.89 0.04", "F 0.88 -0.89 -0.04", "Sn -1.10 -1.15 1.26", "Sn 1.10 1.15 -1.26", "Sn 0.96 -3.02 -1.18", "Sn -0.96 3.02 1.19", "Sn 2.98 -0.94 1.18", "Sn -2.98 0.94 -1.18", "O -0.89 -2.88 0.04", "O 0.89 2.88 -0.04", "O 2.77 -2.78 0.01", "O -2.82 -0.94 0.04", "O -2.77 2.78 -0.01", "O 2.82 0.94 -0.04"]}], "search": {"charges_tried": [0, 1, 2], "r2SCAN_relaxations_in_the_small_cell": 122, "r2SCAN_relaxations_in_the_main_cell": 11, "HSE06_relaxations": 1}, "host_crystal": {"lattice": "relaxed in r²SCAN", "primitive_cell_Å": ["3.8076 0.0000 0.0000", "0.0000 3.8076 0.0000", "0.0000 0.0000 4.9395"], "atoms_Å": ["Sn 0.9519 0.9519 1.1471", "Sn 2.8557 2.8557 3.7924", "O 2.8557 0.9519 0.0000", "O 0.9519 2.8557 0.0000"], "static_permittivity_in_r2SCAN_xx_yy_zz": [20.8, 20.8, 11.6], "supercells": {"small": {"atoms": 72, "nearest_image_Å": 11.3}, "main": {"atoms": 120, "nearest_image_Å": 13, "matrix": [[-1, -2, 2], [2, 1, 2], [-2, 3, 0]], "k_point": [0.23, -0.23, -0.25]}, "large": {"atoms": 240, "nearest_image_Å": 17}}}, "run_times": ["search of many r²SCAN relaxations, four at a time, in the small cell, 5 runs (72 atoms): 539 to 1,278 s each on 16 vCPUs (AMD EPYC).", "r²SCAN relaxation, in the main cell, 14 runs: 53 to 330 s each on 8 vCPUs (AMD EPYC).", "HSE06 band edges, in the primitive cell (4 atoms): 7 s on 32 vCPUs (AMD EPYC).", "r²SCAN band edges, in the primitive cell, 2 runs (4 atoms): 6 to 8 s each on 32 vCPUs (AMD EPYC).", "HSE06 relaxation, in the main cell, 2 runs: 6 s each on one H100.", "r²SCAN relaxation, in the large cell, 2 runs: 5 s each on one H100."]}